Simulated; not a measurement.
{"material": "amorphous Ta₅₉Al₁₈Zr₁₈Ba₅ oxide", "nominal_atomic_percent": {"Al": 5.71, "Ba": 1.58, "O": 68.3, "Ta": 18.7, "Zr": 5.71}, "how_its_cells_were_made": "The learned potential PET-MAD-S 1.6 cooled 6 melts of about 98 atoms (starting temperature 4200 to 4400 K) at 92 to 97 K/ps, with its pressure corrected to DFT's, to 45% of their starting temperature, and then to 300 K in a few ps. VASP, in r²SCAN+rVV10 without spin, then relaxed each glass's atoms and volume at 0 K. Springs kept the hot anions from pairing. So fast a quench leaves more disorder than a real glass has, and the composition may really crystallise or unmix.", "cell": "Number 1 of 6. One cell's values scatter about the glass's.", "atoms_in_the_cell": {"Al": 5, "Ba": 2, "O": 69, "Ta": 19, "Zr": 6}, "structure": {"method": "A learned potential's quench, last relaxed in r²SCAN+rVV10 by our DFT code.", "cubic_cell_side_angstrom": 10.965, "positions_angstrom": {"Al": [[10.22, 9.44, 5.9], [5.39, 9.99, 8.67], [5.23, 8.71, 5.53], [6.42, 1.18, 9.79], [4.4, 7.22, 9.97]], "Ba": [[9.25, 1.55, 7.21], [4.81, 10.87, 2.36]], "O": [[8.54, 3.88, 6.83], [3.14, 10.43, 0.31], [6.42, 4.51, 10.87], [0.45, 7.69, 10.16], [0.7, 6.61, 1.83], [9.5, 7.51, 8.37], [2.39, 1.13, 3.65], [3.64, 8.02, 6.21], [3.21, 4.87, 2.57], [0.66, 2.83, 8.15], [2.18, 3.52, 4.8], [1.22, 1.59, 10.49], [9.39, 8.86, 2.79], [4.92, 5.17, 6.16], [7.91, 1.8, 10.35], [4.65, 3.27, 3.81], [5.81, 5.46, 2.47], [5.99, 7.42, 10.79], [5.3, 0.89, 4.8], [0.96, 9.58, 6.32], [4.3, 5.97, 8.62], [3.19, 7.47, 2.44], [4.16, 8.69, 8.95], [3.46, 2.09, 1.38], [2.08, 4.88, 7.09], [8.83, 8.81, 10.76], [7.09, 7.9, 1.96], [2.94, 0.1, 6.07], [7.21, 9.84, 3.89], [7.33, 6.38, 7.19], [0.91, 7.31, 4.57], [3.26, 6.15, 4.77], [10.64, 4.82, 3.79], [6.93, 8.57, 5.92], [5.85, 7.11, 4.4], [0.04, 5.06, 9.22], [4.05, 5.55, 0.05], [7.45, 10.48, 1.45], [6.17, 2.52, 6.33], [5.99, 4.02, 8.36], [6.32, 0.7, 8.11], [1.71, 9.57, 3.67], [10.35, 10.69, 4.64], [5.89, 10.53, 10.4], [0.55, 9.61, 0.98], [2.91, 7.63, 10.93], [5.02, 9.97, 6.83], [3.88, 0.3, 8.55], [9.08, 9.87, 7.15], [9.29, 8.02, 5.42], [1.4, 4.76, 0.37], [8.11, 1.45, 4.57], [10.65, 5.95, 6.63], [3.56, 2.43, 7.01], [9.25, 6.25, 0.83], [4.27, 9.21, 4.16], [2.93, 3.42, 9.7], [0.97, 3.2, 2.28], [1.94, 7.37, 7.84], [0.68, 1.65, 5.85], [1.48, 10.03, 9.03], [8.46, 4.17, 1.88], [10.15, 3.3, 0.15], [6.85, 2.1, 2.34], [8.63, 6.39, 3.72], [6.75, 4.34, 4.71], [9.53, 1.32, 1.96], [6.9, 8.93, 8.79], [5.11, 2.25, 10.22]], "Ta": [[6.91, 4.59, 6.76], [3.4, 6.16, 6.89], [1.86, 3.03, 6.55], [2.56, 6.06, 1.21], [8.36, 2.43, 1.12], [4.88, 5.2, 4.05], [2.63, 2.91, 2.91], [4.89, 1.06, 6.71], [1.79, 9.22, 10.66], [0.21, 6.69, 8.47], [8.01, 8.26, 7.47], [7.57, 7.95, 3.95], [0.84, 3.37, 10.0], [10.35, 6.31, 4.85], [1.4, 0.1, 4.88], [2.73, 8.05, 4.11], [4.86, 4.17, 9.83], [6.52, 2.38, 4.33], [7.11, 9.08, 0.25]], "Zr": [[10.22, 8.03, 1.13], [3.17, 1.32, 10.41], [7.21, 5.86, 1.16], [10.54, 4.75, 1.75], [8.78, 10.82, 3.18], [2.76, 9.57, 7.53]]}}, "density": {"method": "The volume that VASP's r²SCAN+rVV10 gave after the learned potential's quench.", "known_error": "It was 4% from the measured density (root mean square) in 45 oxide glasses and dense films.", "g_per_cm3": 6.93}, "thermal_conductivity": {"method": "Calculated by the harmonic theory of Allen and Feldman, in r²SCAN+rVV10 without spin, by our plane-wave PAW DFT code. That relaxed the cell's atoms again at its volume, to 0.003 eV/Å, and found its force constants by perturbation theory, at 500 eV and Γ. They were interpolated to 4×4×4 wavevectors, with the long-ranged forces of the Born charges. A mode's diffusivity sums its couplings to the others by the heat flux, and we gave that sum's delta function a Gaussian's standard deviation of 1.2 meV, which is four spacings of the lower half of the modes. The modes have Bose–Einstein statistics, and the structure is frozen at every temperature. Anharmonicity, the long free paths of sound waves, any electrons' heat and a film's interfaces are left out.", "known_error": "It usually reads low, and it failed its check on films. For about 55 bulk oxide glasses at room temperature, it gave a median 0.8 of the measured value, and 0.65 to 1.1 for eight in ten. About a quarter of those were measured as diffusivities, which we multiplied by our own heat capacities. For 19 oxide and nitride films the median was 0.8 too, but that range was 0.5 to 1.6, and it predicted the changes between one laboratory's films no better than assuming none. In–Zn and In–Ga–Zn oxides read 0.45 to 0.75, and no oxide of Hf or Zr could be checked. Other temperatures are nearly unchecked, and the cold values can be much lower still, as Si₃N₄'s was at 100 K.", "at_300_k_w_per_m_k": 0.776, "along_x_y_and_z_at_300_k_w_per_m_k": [0.71, 0.806, 0.811], "by_temperature_w_per_m_k": {"100 K": 0.378, "150 K": 0.524, "200 K": 0.634, "250 K": 0.715, "300 K": 0.776, "400 K": 0.854, "500 K": 0.9, "600 K": 0.928}}, "dielectric_response": {"method": "Perturbation theory in r²SCAN+rVV10 by our DFT code, on a shifted 2×2×2 mesh, with the ions' part from the harmonic modes at Γ. One soft mode can dominate that part in a cell.", "known_error": "These weren't themselves checked against measurements. In 356 oxide cells both constants were a median 2% above those of a method in VASP, whose static constant erred by about 25% against measured oxides. That one was 1.6 to 1.8 times too high for five of nine films with much La or Zr, and only 0.4 to 0.6 of the four highest measured constants, those of Nb₂O₅, SrTa₂O₆, LaLuO₃ and a bismuth borate.", "electronic_dielectric_constant": 4.24, "static_dielectric_constant": 21.0, "mean_born_charges_e": {"Al": 3.06, "Ba": 2.99, "O": -2.42, "Ta": 6.01, "Zr": 5.29}}, "run_times": ["r²SCAN+rVV10 relaxation, perturbation theory with a field and Allen–Feldman sums in our DFT code (101 atoms): 529 s on 16 vCPUs (AMD EPYC)."]}